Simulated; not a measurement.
{"title": "The resistivity that dilute Y adds to Ta", "method": "Plane-wave PAW DFT in our DFT code, at 570 eV with a Fermi–Dirac smearing of 0.1 eV. In a small cell of 64 sites, r²SCAN relaxed each defect from one or more shaken starts with no symmetry, and the lowest end was searched for lower electronic and magnetic states in each functional but LAK, which is run without spin, and only where r²SCAN finds no moment. A moment that gains under 0.01 eV is dropped. That form, and up to two within 0.2 eV of it, were then relaxed with their symmetry held in a large cell of 216 sites at the crystal's own lattice, which chose between them. The resistivity is that of a lone defect in the infinite metal, to all orders in the large cell's self-consistent potential (on 4×4×4 k-points), and is averaged over its equivalent sites and orientations. One at.% is one defect for each 100 of the crystal's atoms. PBEsol, RPBE and LAK take the same structure, scaled to their own volume of the crystal. It's the cold, dilute limit, with no phonons, clusters or Kondo effect, and with no spin–orbit coupling unless that is named.", "our tests": "In our r²SCAN tests on about ten symmetric defects in six good metals, a denser mesh or a smearing of 0.04 eV changed the resistivity by at most 2%, and a cell of half the size by at most 4% (or 5% for one very weak scatterer). On 28 impurities' places, about twice as many fresh starts of the same kinds found nothing lower by more than about 0.01 eV, but other kinds of start often did. The functionals' spread is no bound on the error. Where H, B, C, N, O, F, P, S, Cl or Ar stands for a host atom, it was also searched from farther off that site. That found a lower form or pair at about one site in five, as their records say. Other guests had that search only in a few roomy hosts. About 600 of the searched sites also had a wider search in VASP, which led to a still lower form or pair at about 4% of them, so some of the rest probably have one too.", "lab check": "This method passed its lab check on elemental metals. The main method differed from the measured residual resistivities of 67 solutes and vacancies, in 12 elemental metals, by 30% on average, where our limit for passing is 35%. The 6 vacancies were off by a factor of 1.6 on average (5 too high), and the 12 solutes in cobalt by a factor of 1.6 on average (11 too low). The worst was a magnetic solute, too low by a factor of 4.9 in r²SCAN, but within a quarter in three other functionals. The main method differed from 6 less certain values, among them Ru's only two, by a factor of 2.3 on average. We found no measurement for Rh, Ir or a compound.", "host": {"formula": "Ta", "structure": "bcc", "space group": "Im-3m (229)", "a, b and c in r²SCAN, Å": [3.305, 3.305, 3.305]}, "defects": [{"defect": "Y on the Ta site", "the added resistivity in the dilute limit, in µΩ·cm per at.%, as a mean over directions": {"r²SCAN": 4.23, "PBEsol": 3.72, "RPBE": 4.06, "LAK": 5.11}, "the methods' range, as % of their mean": 32, "that resistivity from the small cell, in r²SCAN": {"relaxed": 4.02, "with the host's atoms left on their sites": 2.42, "relaxed, with spin–orbit coupling": 4.2}, "the relaxed defect, in r²SCAN": {"nearest atoms' distances from it, Å (and those of their sites in the perfect crystal)": ["8 Ta at 2.98 (2.86)", "6 Ta at 3.33 (3.31)"], "largest move of a host atom, Å": 0.12, "swelling of the crystal at a fixed number of sites, Å³, from the stress": 8.8, "Bader charge, e": 1.18}, "search": {"starts": 1}}], "series": ["The resistivity of Y in place of an atom in conductors for wiring", "The resistivity of foreign atoms on the Ta site of Ta"], "structures, in r²SCAN": {"crystal": {"primitive vectors, Å": [[-1.6527, 1.6527, 1.6527], [1.6527, -1.6527, 1.6527], [1.6527, 1.6527, -1.6527]], "atoms, Å": ["Ta 0 0 0"], "supercell, in primitive vectors": [[6, 0, 0], [0, 6, 0], [0, 0, 6]]}, "Y on the Ta site": {"place in the crystal, Å": [0.0, 0.0, 0.0], "nearest atoms, from there": ["Y 0 0 0", "Ta 1.72 1.72 -1.72", "Ta -1.72 -1.72 1.72", "Ta 1.72 -1.72 1.72", "Ta -1.72 1.72 -1.72", "Ta -1.72 1.72 1.72", "Ta 1.72 1.72 1.72", "Ta 1.72 -1.72 -1.72", "Ta -1.72 -1.72 -1.72", "Ta 3.33 0 0", "Ta -3.33 0 0", "Ta 0 3.33 0", "Ta 0 0 3.33", "Ta 0 -3.33 0", "Ta 0 0 -3.33", "Ta 0 -3.316 3.316", "Ta 0 3.316 -3.316", "Ta -3.316 0 3.316", "Ta 3.316 3.316 0", "Ta 3.316 0 3.316", "Ta -3.316 3.316 0", "Ta 0 3.316 3.316", "Ta 0 -3.316 -3.316", "Ta 3.316 0 -3.316", "Ta 3.316 -3.316 0", "Ta -3.316 0 -3.316", "Ta -3.316 -3.316 0"]}}, "run_times": ["r²SCAN relaxation of the perfect crystal in our DFT code (1 atoms): 8 s on 8 vCPUs (AMD EPYC).", "r²SCAN relaxations from several starts, without symmetry, in our DFT code (64 atoms): 1,282 s on 16 vCPUs (AMD EPYC).", "r²SCAN search for lower electronic states in our DFT code (64 atoms): 2,394 s on 16 vCPUs (AMD EPYC 9755).", "PBEsol stresses of the perfect crystal, for its volume, in our DFT code (1 atoms): 8 s on 8 vCPUs (AMD EPYC).", "PBEsol search for lower electronic states in our DFT code (64 atoms): 950 s on 16 vCPUs (Intel Xeon Platinum 8259CL).", "RPBE stresses of the perfect crystal, for its volume, in our DFT code (1 atoms): 8 s on 8 vCPUs (AMD EPYC).", "RPBE search for lower electronic states in our DFT code (64 atoms): 341 s on 16 vCPUs (AMD EPYC).", "r²SCAN relaxation in our DFT code (216 atoms): 835 s on 16 vCPUs (AMD EPYC 9755).", "r²SCAN residual resistivity in our DFT code, in which at least one calculation stopped for want of memory: 688 s on 16 vCPUs (Intel Xeon 6975P-C).", "r²SCAN residual resistivity in our DFT code (216 atoms): 34 s on one H100.", "PBEsol residual resistivity in our DFT code, in which at least one calculation stopped for want of memory: 647 s on 16 vCPUs (AMD EPYC 9755).", "PBEsol residual resistivity in our DFT code (216 atoms): 30 s on one H100.", "RPBE residual resistivity in our DFT code, in which at least one calculation stopped for want of memory: 832 s on 16 vCPUs (AMD EPYC 9755).", "RPBE residual resistivity in our DFT code (216 atoms): 30 s on one H100.", "LAK stresses of the perfect crystal, for its volume, in our DFT code (1 atoms): 8 s on 8 vCPUs (AMD EPYC).", "LAK residual resistivity in our DFT code, in which at least one calculation stopped for want of memory: 275 s on 16 vCPUs (Intel Xeon 6975P-C).", "LAK residual resistivity in our DFT code (216 atoms): 38 s on one H100.", "r²SCAN residual resistivity in our DFT code, 2 runs (64 atoms): 159 to 198 s each on 16 vCPUs (AMD EPYC 9755, Intel Xeon 6975P-C).", "r²SCAN+SOC residual resistivity in our DFT code, in which at least one calculation stopped for want of memory: 1,104 s on 16 vCPUs (AMD EPYC 9755).", "r²SCAN+SOC residual resistivity in our DFT code (64 atoms): 34 s on one H100.", "r²SCAN single point on the perfect supercell in our DFT code, 2 runs (64 to 216 atoms): 75 to 311 s each on 16 vCPUs (Intel Xeon, Intel Xeon 6975P-C).", "PBEsol single point on the perfect supercell in our DFT code (216 atoms): 241 s on 16 vCPUs (Intel Xeon 6975P-C).", "RPBE single point on the perfect supercell in our DFT code (216 atoms): 141 s on 16 vCPUs (AMD EPYC).", "r²SCAN stresses of the perfect crystal, for its volume, in our DFT code (1 atoms): 9 s on 8 vCPUs (AMD EPYC)."]}